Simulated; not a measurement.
{"series": "The resistance of the Σ73 (661)[1-10] symmetric tilt boundary in cubic conductors", "what_changes": "the conductor, and with it any crystal structure and the boundary's lowest form, such as which element lies on its plane", "about": "These values are gathered from the members' own records, and the series may have further members that aren't given here. A pair of members is compared in the methods that have both. The methods disagree on it if two put it in opposite orders, each by more than any stated margin, and it's otherwise too close to tell if one is within that margin. Signs are counted likewise. A percentage is null where the mean size is within the margin. Agreement between methods doesn't show that they're right.", "quantities": [{"quantity": "the specific resistance at 300 K, in fΩ m²", "methods_and_checks": ["Landauer transmission from plane-wave DFT, in r²SCAN, PBEsol and LAK (the meta-GGA of Lebeda, Aschebrock and Kümmel), across one flat, ordered boundary that r²SCAN relaxed from potentials' proposals. The resistance leaves out the perfect crystals' ballistic one. This method missed its lab check. As a share of what measured polycrystals show for each boundary crossed, which is itself uncertain by up to twofold, the median resistance of clean coincidence boundaries was about 90% in Al, 20% in Cu and 20% in Ni. Against less certain measurements it was about 50% in Au and 80% in Mo. Aluminium's coherent twin resisted 9 times as much as in its one measurement, in each of two programs. Earlier studies by this method missed too, as real boundaries in bulk metals resisted more than the calculated ones."], "members": [{"member": "Cu (fcc)", "note": "Its disturbed atoms lie in separate layers, or spread over more than 9 Å, so it may include a fault beside the named boundary, and its values are those of the whole.", "r²SCAN": 0.161, "PBEsol": 0.161, "LAK": 0.165}, {"member": "Al (fcc)", "r²SCAN": 0.283, "PBEsol": 0.251, "LAK": 0.289}], "agreement": {"margin": 0.005, "all methods": {"on_each_member's_sign": {"agree": 2, "disagree": 0}, "on_each_pair's_order": {"agree": 1, "disagree": 0}}, "PBEsol against r²SCAN": {"on_each_member's_sign": {"agree": 2, "disagree": 0}, "on_each_pair's_order": {"agree": 1, "disagree": 0}, "mean_difference": -0.016, "mean_absolute_difference_as_percent_of_the_mean_size": 7.2, "mean_absolute_difference_in_changes_between_members_as_percent_of_their_mean_size": 26.2}, "LAK against r²SCAN": {"on_each_member's_sign": {"agree": 2, "disagree": 0}, "on_each_pair's_order": {"agree": 1, "disagree": 0}, "mean_difference": 0.005, "mean_absolute_difference_as_percent_of_the_mean_size": 2.3, "mean_absolute_difference_in_changes_between_members_as_percent_of_their_mean_size": 1.6}}}]}